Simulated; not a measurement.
{"formula": "C15H9NO2", "space_group": "P-1", "property": "spin–orbit splittings at the band edges", "method": {"name": "r²SCAN with spin–orbit coupling", "program": "dft", "known_error": "In our tests on 11 semiconductors with no atom heavier than tellurium, r²SCAN's split-off energies were typically 5% under the measured ones (in Carrier and Wei, arXiv:cond-mat/0403409), while its gaps are usually too narrow, and its spin splittings have had only one test against measurement (Sakano et al., arXiv:1205.3005)."}, "notes": ["The bands, and so the gap, were made self-consistent with spin–orbit coupling, with no atom moved.", "The crystal has an inversion, which with time reversal keeps every level twofold, so no band's spins are split.", "Coordinates of k are in the reciprocal axes of the conventional cell."], "caution": "The crystal's structure or ground state is in some doubt; see the notes after the results.", "values": {"r²SCAN_gap_without_the_coupling_eV": 0.97, "r²SCAN_gap_with_the_coupling_eV": 0.97, "valence_top_at": "near k = (0.03, 0.11, −0.47)", "conduction_bottom_at": "Γ", "valence_spin_splitting_meV": 0, "valence_spin_splitting_coefficient_α_eV_Å": 0, "conduction_spin_splitting_meV": 0, "conduction_spin_splitting_coefficient_α_eV_Å": 0}, "structure": {"cell": {"a": 3.652, "b": 11.955, "c": 12.95, "alpha": 115.26, "beta": 92.2, "gamma": 94.83}, "sites": [["C", "2i", 0.0126, 0.4397, 0.1286], ["C", "2i", 0.0183, 0.3355, 0.2529], ["C", "2i", 0.0799, 0.3373, 0.1483], ["C", "2i", 0.1134, 0.563, 0.6613], ["C", "2i", 0.1214, 0.4573, 0.7861], ["C", "2i", 0.1804, 0.4596, 0.6796], ["C", "2i", 0.3147, 0.2607, 0.7383], ["C", "2i", 0.3243, 0.3536, 0.5904], ["C", "2i", 0.3272, 0.0343, 0.6812], ["C", "2i", 0.3785, 0.1571, 0.7662], ["C", "2i", 0.3913, 0.9369, 0.7083], ["C", "2i", 0.4336, 0.9164, 0.0953], ["C", "2i", 0.4413, 0.2552, 0.6276], ["C", "2i", 0.4873, 0.0383, 0.1802], ["C", "2i", 0.5027, 0.819, 0.1217], ["H", "2i", 0.0643, 0.4409, 0.0471], ["H", "2i", 0.0719, 0.2561, 0.2686], ["H", "2i", 0.1716, 0.564, 0.5804], ["H", "2i", 0.1829, 0.2586, 0.0807], ["H", "2i", 0.2324, 0.0147, 0.5944], ["H", "2i", 0.3319, 0.8979, 0.0091], ["H", "2i", 0.3537, 0.8424, 0.6414], ["H", "2i", 0.4553, 0.7233, 0.0577], ["H", "2i", 0.431, 0.1142, 0.1592], ["O", "2i", 0.3432, 0.8157, 0.4265], ["O", "2i", 0.3635, 0.3405, 0.4931], ["N", "2i", 0.1831, 0.3584, 0.8119]], "relaxed_in": "r²SCAN+rVV10", "starting_structure": "a measured one from the Crystallography Open Database"}, "ground_state": {"method": "r²SCAN+rVV10", "program": "dft", "energy_above_hull_meV_per_atom": 269, "magnetic_order": "none"}, "notes_on_the_results": {"notes": ["Without the coupling, neither edge is a threefold level that lies clear of the other bands, so no split-off energy is given.", "The remaining notes are on the crystal's structure and ground state.", "Its volume ends 8% smaller than in the measured structure from which it began. The calculation leaves out thermal and zero-point expansion.", "In our tests on crystals of molecules, so narrow a gap in r²SCAN+rVV10 was typically 25 to 40% narrower than HSE06's, which may itself be too narrow."]}, "run_times": {"this_property": ["r²SCAN single point, 2 runs (54 atoms): 8 s (24 k-points) and 16 s (90 k-points) on 16 vCPUs (AMD EPYC).", "r²SCAN single point with band energies, 2 runs (54 atoms, 60 k-points): 20 s (bands at 15 k-points) and 42 s (bands at 133 k-points) on 16 vCPUs (Intel Xeon).", "r²SCAN+SOC single point with band energies (54 atoms, 32 k-points, with a search for the band edges over many further k-points): 31 s on 16 vCPUs (AMD EPYC).", "Together these used 31 vCPU-minutes."]}}